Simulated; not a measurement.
{"formula": "Eu2O2S", "space_group": "P-3m1", "property": "optical response and colour of a metal", "method": {"name": "r²SCAN", "program": "dft", "known_error": "In our tests on 21 metals, its reflectance near 633 nm missed the measured one by 4 percentage points in the median, but by 19 to 28 in copper, TiN and AuAl₂, and in an earlier test by 38 in VN."}, "notes": ["The spectrum is that of independent particles, without local fields or spin–orbit coupling. The free electrons' damping isn't calculated, but taken as 0.1 eV. The transitions between bands are smeared by 0.1 eV, and their lifetimes, which would smooth peaks and dips, are left out.", "A reflectance is a flat surface's at normal incidence, and the colour is that of its mirror reflection in daylight. They and ε are means over polarisations. The film is free-standing and has that mean ε, and the sunlight is AM1.5G. The sphere is far smaller than the wavelength, and a value for a range is a mean over photon energy.", "These are the figures of the magnetic order that is given, and can change much with that order. The plasma energy and colour can be far off if the moments are false. r²SCAN misplaces the f levels of Eu, so the transitions from or to them are unreliable.", "The lowest plasmon is taken as the first energy at which ε₁ rises through zero with an ε₂ under 2, or under 5 if that zero is sharp. The strongest peak of energy loss can lie far higher. Over 8 eV ε₁ often grazes zero, so the plasmon can be many eV wide, and another zero could have counted. Its energy hasn't been tested against measurement.", "The remaining notes are on the crystal's structure and ground state.", "r²SCAN can make the volume of a compound of divalent Eu 5% too small. It also binds trivalent Eu too weakly, by about 0.6 eV for each Eu atom beyond its usual error, in our test against measurement.", "r²SCAN can choose the wrong magnetic order in a metal."], "caution": "The crystal's structure or ground state is in some doubt; see the notes after the results.", "structure": {"cell": {"a": 3.886, "c": 6.721}, "sites": [["Eu", "2d", "1/3", "2/3", 0.2817], ["O", "2d", "1/3", "2/3", 0.6293], ["S", "1a", 0, 0, 0]], "relaxed_in": "r²SCAN", "starting_structure": "a calculated one from the Materials Project"}, "values": {"unscreened_plasma_energy_of_free_electrons_eV": 0.99, "least_unscreened_plasma_energy_over_polarisations_eV": 0.81, "polarisation_of_plasmon_and_onset": "across c", "lowest_plasmon_eV": 13.12, "interband_onset_eV": null, "reflectance_percent": {"450 nm": 13, "550 nm": 9, "633 nm": 12, "650 nm": 13}, "permittivity_at_633_nm": {"ε1": 3.4, "ε2": 1.9}, "interband_ε2": {"0.5 eV": 13, "0.75 eV": 7.1, "1 eV": 5.3, "1.25 eV": 2.7, "1.5 eV": 1.4, "2 eV": 1.9, "3 eV": 0.78, "5 eV": 2.8}, "colour_CIELAB": {"L*": 38, "a*": 9, "b*": -7, "C*": 11}, "sunlight_absorbed_by_an_opaque_piece_percent": 83, "daylight_through_a_10_nm_film_percent": 87, "width_of_hyperbolic_range_eV": 0.0, "absorption_of_a_small_sphere_in_water_um2_per_um3": {"400 to 700 nm": 4.9, "700 to 1350 nm": 9.4}, "mean_interband_ε2_from_800_to_2500_nm": 5.2}, "ground_state": {"method": "r²SCAN", "program": "dft", "energy_above_hull_meV_per_atom": 0, "magnetic_order": "ferromagnetic"}, "notes_on_the_results": {"notes": ["The free electrons' plasma energy is 0.99 eV (1.1 across c and 0.8 along c). The plasmon is given for light polarised across c, where the crystal conducts best. That polarisation's ε₁ first rises through zero at 0.78 eV, but with an ε₂ of 6.3 that is too damped to count as a plasmon. The lowest zero that is sharp, or has little loss, is the plasmon at 13.12 eV.", "Up to 8 eV, the mean ε₂ of the transitions between bands has a local peak of 1.4 at 3.2 eV. For light polarised across c, the ε₂ of the transitions between bands is already over 1 at 0.3 eV, the lowest energy that is looked at, so no onset is given. But it falls under 1 higher up. Counting only energies below 5 eV, it stays there longest from 3.33 eV, and that stretch ends at 4.39 eV. A clear window, in which it stays under 1 just above the plasmon, is looked for only where the plasmon lies under 5 eV.", "Between 0.5 and 5 eV, a small sphere of it in water absorbs with its most prominent peak at 1.19 eV, where its cross-section for each volume is 15 μm² per μm³ and ε is 0.57 + 3.8i. The sphere's plasmon needs ε₁ near −3.5 and a small ε₂.", "From 0.3 eV, the lowest energy that is looked at, to 0.52 eV, ε₁ is negative for one polarisation and positive for another, and that is the widest of several such stretches. But to count as hyperbolic it has to be larger in size than ε₂ in both, and no such range is 0.05 eV wide. Within that stretch it comes nearest at 0.37 eV, where ε is −7.8 + 19i across c and 10 + 24i along c.", "The remaining notes are on the crystal's structure and ground state.", "Its Eu has a moment of about 6 μB, which marks it as trivalent, or nearly so. The real trivalent ion has no moment in its ground state, since its orbital moment, which is left out here, cancels its spin. r²SCAN also puts its one empty majority-spin 4f level at or just above the Fermi level, which closes any real gap or makes it far too narrow.", "r²SCAN puts europium's filled 4f states too high, which often closes a gap, and then makes its magnetic order unreliable. In that functional the crystal's electrons nearly fill whole bands, so the real one may well be a semiconductor."]}, "run_times": {"this_property": ["r²SCAN single point with independent-particle optics (5 atoms, 1,352 k-points, 51 empty bands, spin-polarised): 26 min on 4 vCPUs (AMD EPYC)."]}}